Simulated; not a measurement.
{"formula": "Ag7TaS6", "space_group": "Pc", "property": "point defect", "of": {"defect": "Ta on Ag's site", "site_is_one_of": [["Ag", "2a", 0, 0.0147, 0], ["Ag", "2a", 0.0302, 0.4277, 0.9606], ["Ag", "2a", 0.2802, 0.4695, 0.7588], ["Ag", "2a", 0.4436, 0.1406, 0.9361], ["Ag", "2a", 0.6183, 0.2134, 0.7972], ["Ag", "2a", 0.8293, 0.344, 0.5662], ["Ag", "2a", 0.9599, 0.0347, 0.1987]]}, "method": {"name": "r²SCAN supercell at one k-point, searched from several starting structures in PBEsol, corrected for its size, and set against HSE06's band edges", "program": "VASP 6.6.1, with our DFT code for the band edges and the permittivity, and pydefect 0.10.1 for the correction"}, "notes": ["The remaining notes are on the crystal's structure and ground state.", "r²SCAN puts Cu's and Ag's filled d levels too high, so such a compound's gap is typically 0.6 to 1.1 eV too narrow, and can close."], "caution": "Some of these results are doubtful; see the notes after them.", "values": {"stable_charges": null, "transition_levels": null, "formation_energy_with_fermi_level_at_valence_band_top_eV": null, "formation_energy_with_fermi_level_in_mid_gap_eV": null}, "structure": {"cell": {"a": 7.75, "b": 7.264, "c": 13.249, "beta": 126.58}, "sites": [["Ag", "2a", 0, 0.0147, 0], ["Ag", "2a", 0.0302, 0.4277, 0.9606], ["Ag", "2a", 0.2802, 0.4695, 0.7588], ["Ag", "2a", 0.4436, 0.1406, 0.9361], ["Ag", "2a", 0.6183, 0.2134, 0.7972], ["Ag", "2a", 0.8293, 0.344, 0.5662], ["Ag", "2a", 0.9599, 0.0347, 0.1987], ["Ta", "2a", 0.5727, 0.2479, 0.2615], ["S", "2a", 0.4624, 0.2341, 0.3892], ["S", "2a", 0.4212, 0.0115, 0.1198], ["S", "2a", 0.443, 0.4931, 0.6381], ["S", "2a", 0.8188, 0.273, 0.0325], ["S", "2a", 0.9391, 0.2471, 0.3629], ["S", "2a", 1.0669, 0.2691, 0.7964]], "relaxed_in": "r²SCAN", "starting_structure": "a measured one from the Crystallography Open Database"}, "ground_state": {"method": "r²SCAN", "program": "our DFT code", "energy_above_hull_meV_per_atom": 8, "magnetic_order": "none"}, "notes_on_the_results": {"notes": ["Charges from +4 to +2 were calculated, in a supercell of 56 atoms whose images lie 10.6 Å apart. There, at one mean-value k-point, away from Γ, VASP relaxed ten defect structures with PBEsol, and then, with r²SCAN, the best at each charge that the defect held. A relaxation stops, often at its first step in the second functional, once it is predicted to gain under 4 meV more in the first or 8 meV in the second, and that gain is counted. One that runs out of steps may have up to 50 meV left. The size correction (after Kumagai and Oba) uses a static permittivity taken as 12.2 to 17.5 by axis. In our DFT code's perturbation theory with r²SCAN a polar vibration is too near zero in frequency to fix the permittivity, and that vibration is taken as real and very soft. Of the seven sites that Ag has, only three were calculated.", "The band edges are HSE06's, by our DFT code, 1.7 eV apart. Aligned by the mean electrostatic potential, HSE06's valence-band top lies 0.45 eV below r²SCAN's, and its conduction-band bottom 0.15 eV above r²SCAN's, whose gap is 1.09 eV with the supercell's settings. These values leave out spin–orbit coupling, which hardly changes the ground state's gap. Unless it is said below, a deep level stays put while those edges move, so its depth changes by that edge's shift.", "The defect's levels aren't settled, since at a charge of +4 and +2 the whole cell rearranged. Started from the same rearrangement, the perfect supercell gains nothing that matters in PBEsol, so the rearrangement is the defect's own, and reaches too far for this cell.", "These further numbers aren't settled. States at a charge of +4 and +2 aren't counted, since the whole cell rearranged. If they are counted, then by r²SCAN's own states, at +4 and +2, (+4/+2) lies 0.46 eV above the valence-band top. The formation energy in mid-gap is then 2.75 eV, under the conditions of growth that favour the defect most.", "The remaining notes are on the crystal's structure and ground state.", "The crystal's relaxation moved far from the starting structure.", "Learned potentials relaxed some other structures of this formula and put them higher, and DFT didn't calculate them, so one may still be lower."], "on_the_method": {"known_error": "This sort of defect wasn't checked systematically, but donors' levels deeper than 0.1 eV were 0.4 eV from measured ones on average, and anion vacancies' 0.6 eV; formation energies were 0.5 eV off for Schottky and Frenkel pairs, nearly all in halides, and a like calculation of neutral oxygen vacancies was 0.8 eV off."}}, "run_times": {"this_property": ["Our DFT code, r²SCAN single point (28 atoms, 18 k-points): 32 s on 4 vCPUs (AMD EPYC).", "Our DFT code, HSE06 single point with band energies (28 atoms, 24 k-points, bands at 3 k-points): 7.0 min on 32 vCPUs (AMD EPYC).", "Our DFT code, r²SCAN single point with band energies (28 atoms, 32 k-points, bands at 4 k-points): 16 s on 16 vCPUs (AMD EPYC).", "Our DFT code, r²SCAN DFPT Γ-point phonons, permittivity and Born charges with their ground state (28 atoms, 36 k-points, further k-points of its own for the field's response): 8.7 min on 16 vCPUs (AMD EPYC).", "Our DFT code, r²SCAN DFPT Γ-point phonons with their ground state (28 atoms, 150 k-points): 22 min on 16 vCPUs (AMD EPYC).", "pydefect, finite-size charge corrections, 12 runs: 1 to 3 s each on 4 vCPUs (AMD EPYC), summing to 28 s.", "Its runs, timed or not, include those on the perfect crystal, and any on an element, but not those behind its hull of competing phases."]}}